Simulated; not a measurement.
{"series": "Guests making the same hops into vacancies of amorphous Ti₄₂Si₈N₅₀, in which only the guest changes", "guest": "Al", "host": "amorphous Ti₄₂Si₈N₅₀", "what": "One Al atom on a site of Ti, hopping into a vacancy of that site's element beside it. A real glass needn't diffuse by vacancies, which can close up, above all when it's warm.", "method": "Plane-wave PAW DFT in our DFT code, in neutral cells at the host's own lattice, with a Gaussian smearing of 0.1 eV and no vibrational terms. r²SCAN relaxed the atoms to about 0.025 eV/Å, and ran climbing-image elastic bands to 0.06, at the one k-point (¼, ¼, ¼) and without the program's default test that a top has only one unstable direction. Its energies are single points with a search for lower electronic states, on a shifted 2×2×2 mesh, with a smooth cutoff centred on 510 eV, and are extrapolated to no smearing. PBEsol and RPBE have the same structures, scaled to the host's volume in that functional, with no relaxation or search of their own, so a very low barrier can come out negative. They start from r²SCAN's state, or for a foreign guest from V to Ni afresh, with a moment on it.", "search": "The learned potential PET-MAD-S 1.6 tried 24 random vacancies, each with up to three of its nearest like atoms. 20 stayed open at both ends of a hop with a barrier, and each took its easiest such hop. r²SCAN ran 12 of them for the host's own atom, and these are among those that it confirmed. So they aren't a fair sample of all its sites, and probably favour that atom over a guest. A guest starts from that atom's band. The potential also relaxed three bowed paths for it, and r²SCAN ran the lowest that went another way, if that was about as low. Other neighbours' hops, and the vacancy's way back round the guest, weren't tried.", "definitions": "The substitution energy is that of exchanging a host atom for the guest, with both elements as reservoirs. It and the binding count from any lower state to which the host relaxed once its atom was put back (host_settled_by_eV). A vacancy's formation energy is against its own element too. The binding is positive where the guest makes the vacancy cheaper to form. The barrier is the path's top over its start. The activation over the host's own atom is the guest's barrier, less that atom's on the same hop and less the binding. An element's reference is its crystal, relaxed in each functional: face-centred cubic Al; hexagonal close-packed Ti. A rate is (kT/h) exp(−barrier/kT), with that prefactor assumed, for a guest that is already at the start. It ignores the hop back, and so is no rate of diffusion. Neighbours lie within 0.45 Å of the sum of the two covalent radii. Charges and volumes are Bader's, and are null where the program warned of unstable basins at or beside the guest, and for Be, whose charges proved erratic. Moments are Hirshfeld's, and in a host that is otherwise no magnet a small one on the cell alone may be an artefact. atoms_near lists those within 3.6 Å of the guest, by their x, y and z from it in Å. band is at the one k-point, and gives each image's distance of the guest from its start in Å, and its energy in eV. Of the other bands, an unfinished one was usually stopped as too high, so its top is no saddle, and one to no well ends under 0.05 eV below its top. band's_warnings are the program's own codes. estimated_change_at_a_relaxed_volume_eV comes from the pressures and the bulk modulus, and isn't included in any value.", "lab_check": "This sort of host hasn't been checked. In metallic glasses, changes between guests in the main method's mean activation over the host's own atom missed those in measured activation energies of diffusion by 105% of their size.", "known_errors": "Sites differ, and one guest's barriers in one host scatter by a median 60% of their mean. A missed path leaves a barrier too high. Twice as many bowed paths from another seed moved 48 barriers by a mean of 0.000 eV (0.0% of their mean size). Going from the one k-point to the mesh moved 1309 barriers of voids and vacancies by a mean of 0.05 eV (5% of their mean size), and a 3×3×3 mesh then moved 16 voids' barriers by a mean of 0.02 eV (1% of their mean size). VASP's r²SCAN, on the same structures, differed from 23 barriers by a mean of 0.005 eV (0.5% of their mean size). The test of a top's order left 13 voids' barriers unchanged, 12 of them in metallic glasses. Three more, in trial cells of nitrides, gave no comparison, as the repeat found a lower start. No larger cell was tried.", "the_host": {"cells": "3 periodic cells with no surface, chosen from four or five for a low energy and no strong Bragg peak, though so small a cell can be partly ordered or demixed. Learned potentials quenched them from the melt (NEP89, under 1 GPa, at about 100 and 400 K/ps; PET-MAD-S 1.6 at about 200 K/ps), with springs to keep hot anions from pairing. The learned PET-MAD-S 1.6 annealed each briefly and kept whichever of 560 or more local disturbances, swaps of unlike atoms among them, lowered it, and r²SCAN relaxed it to about zero stress. Such a glass can still settle further, and a deposited film can be more porous, less pure or crystalline.", "atoms_in_a_cell": {"N": 60, "Si": 10, "Ti": 50}, "in_r²SCAN_without_spin": {"density_g_cm3": 4.37, "one_cell's_rough_bulk_modulus_GPa": 180, "states_at_the_Fermi_level_per_eV_and_atom": 0.34, "mean_Bader_charges_e": {"N": -1.82, "Si": 1.97, "Ti": 1.79}}}, "over_the_hops": {"on_Ti_sites": {"substitution_energy_eV": {"count": 4, "mean": {"PBEsol": 1.25, "RPBE": 1.11}, "r²SCAN's_range": [0.53], "r²SCAN's_standard_error": 0.3, "methods'_agreement_beyond_0.05_eV": {"on_each_member's_sign": {"agree": 4, "disagree": 0}, "on_each_pair's_order": {"agree": 5, "disagree": 0, "too_close_to_tell": 1}}}, "binding_to_the_vacancy_eV": {"count": 2, "mean": {"r²SCAN": 0.15, "PBEsol": 0.19, "RPBE": 0.14}, "r²SCAN's_range": [0.0, 0.29], "r²SCAN's_standard_error": 0.15, "methods'_agreement_beyond_0.05_eV": {"on_each_member's_sign": {"agree": 1, "disagree": 0, "too_close_to_tell": 1}, "on_each_pair's_order": {"agree": 1, "disagree": 0}}}, "barrier_eV": {"count": 4, "mean": {"r²SCAN": 0.77, "PBEsol": 0.74, "RPBE": 0.65}, "r²SCAN's_range": [0.24, 1.44], "r²SCAN's_standard_error": 0.3, "methods'_agreement_beyond_0.05_eV": {"on_each_member's_sign": {"agree": 4, "disagree": 0}, "on_each_pair's_order": {"agree": 6, "disagree": 0}}}, "activation_over_the_host's_own_atom_eV": {"count": 2, "mean": {"PBEsol": -0.7, "RPBE": -0.62}, "r²SCAN's_range": [-0.62], "r²SCAN's_standard_error": 0.02, "methods'_agreement_beyond_0.05_eV": {"on_each_member's_sign": {"agree": 2, "disagree": 0}, "on_each_pair's_order": {"agree": 0, "disagree": 0, "too_close_to_tell": 1}}}}}, "hops": [{"hop": 1, "cell": 1, "between_sites_of": "Ti", "barrier_eV": {"PBEsol": 1.01, "RPBE": 0.92}, "end_over_start_eV": {"r²SCAN": -0.01, "PBEsol": -0.07, "RPBE": -0.12}, "substitution_energy_eV": {"r²SCAN": 0.71, "PBEsol": 0.9, "RPBE": 0.75}, "binding_to_the_vacancy_eV": {"r²SCAN": 0.29, "PBEsol": 0.38, "RPBE": 0.29}, "activation_over_the_host's_own_atom_eV": {"PBEsol": -0.79, "RPBE": -0.62}, "barrier_of_the_host's_own_atom_eV": {"r²SCAN": 1.4, "PBEsol": 1.41, "RPBE": 1.25}, "vacancy's_formation_energy_with_no_guest_eV": {"r²SCAN": 3.11, "PBEsol": 3.57, "RPBE": 2.77}, "log10_of_the_hop's_rate_per_s": {"100 °C": {"r²SCAN": -2.0, "PBEsol": -0.7, "RPBE": 0.5, "spread": 2.5}, "400 °C": {"r²SCAN": 4.9, "PBEsol": 5.6, "RPBE": 6.3, "spread": 1.4}}, "in_r²SCAN": {"with_no_vacancy": {"distance_from_the_site_Å": 0.2, "neighbours": {"N": {"count": 4, "shortest_Å": 1.87, "mean_Å": 1.92}, "Ti": {"count": 5, "shortest_Å": 2.72, "mean_Å": 2.94}}, "charge_e": 2.49, "volume_Å³": 3.8, "moment_μB": 0.0}, "at_the_start": {"neighbours": {"N": {"count": 4, "shortest_Å": 1.87, "mean_Å": 1.91}, "Ti": {"count": 6, "shortest_Å": 2.94, "mean_Å": 3.04}}, "charge_e": 2.49, "volume_Å³": 3.8, "moment_μB": 0.0, "cell's_moment_μB": 0.4, "atoms_near": "N -1.19 -1.17 0.84; N 1.72 -0.76 0.01; N -0.82 0.21 -1.72; N 0.27 1.56 1.15; N 1.57 1.99 -1.34; Si 1.45 2.54 0.29; Ti -1.11 0.01 2.72; Ti 2.52 0.30 -1.54; Ti -2.94 -0.56 0.19; Ti 1.47 -2.50 -1.00; Si -1.22 2.52 1.33; Ti -0.08 1.85 -2.53; Ti -1.21 -2.88 -0.33; N -1.58 2.81 -0.30; N 1.65 -1.17 -2.61; N -2.51 1.36 1.67; Ti -0.27 -1.18 -3.13; Ti 3.23 -0.33 1.14"}, "at_the_top": {"neighbours": {"N": {"count": 3, "shortest_Å": 1.78, "mean_Å": 1.84}, "Ti": {"count": 5, "shortest_Å": 2.63, "mean_Å": 3.01}}, "charge_e": 2.44, "volume_Å³": 4.5, "moment_μB": 0.0, "cell's_moment_μB": 0.4, "atoms_near": "N 1.42 -0.53 -0.94; N -1.63 -0.83 -0.11; N -0.12 1.90 0.27; Ti -1.77 0.48 1.88; N 1.88 -0.32 1.95; N -0.80 -1.29 2.31; Ti 2.93 0.08 0.19; Ti 1.18 1.83 2.18; Si 1.04 2.88 -0.63; Ti 1.00 -2.18 -2.01; Ti 2.02 0.62 -2.47; Ti -1.65 -2.58 -1.23; N -0.59 1.65 2.80; Si -1.62 2.87 0.33; N -1.40 0.69 -3.01; Ti -3.33 -0.27 -0.85; N 1.18 2.34 -2.26; N -2.95 1.76 0.66"}, "moving_most_across_the_top": "the guest", "at_the_end": {"neighbours": {"N": {"count": 4, "shortest_Å": 1.94, "mean_Å": 1.98}, "Si": {"count": 1, "shortest_Å": 2.7, "mean_Å": 2.7}, "Ti": {"count": 8, "shortest_Å": 2.74, "mean_Å": 2.99}}, "charge_e": 2.42, "volume_Å³": 4.2, "moment_μB": 0.0}, "jump_Å": 2.33, "neighbours_left_behind": 5, "other_atoms_that_moved_over_1_Å": [], "band": [[0.0, 0.0], [0.0, 0.05], [0.6, 0.84], [1.13], [1.9, 0.67], [2.3, 0.08], [2.3, -0.02]], "moved_with_spin": false, "rise_in_the_cell's_pressure_from_start_to_top_GPa": 0.64, "estimated_change_at_a_relaxed_volume_eV": {"barrier": 0.01}}}, {"hop": 2, "cell": 1, "between_sites_of": "Ti", "no_binding": "Beside the vacancy the guest led to an arrangement that is lower for the host's own atom too, and that gain would count as binding.", "barrier_eV": {"r²SCAN": 1.44, "PBEsol": 1.3, "RPBE": 1.22}, "end_over_start_eV": {"r²SCAN": 0.25, "PBEsol": 0.23, "RPBE": 0.22}, "substitution_energy_eV": {"r²SCAN": 0.53, "PBEsol": 0.88, "RPBE": 0.65}, "barrier_of_the_host's_own_atom_eV": {"r²SCAN": 1.17, "PBEsol": 1.16, "RPBE": 1.02}, "log10_of_the_hop's_rate_per_s": {"100 °C": {"r²SCAN": -6.6, "PBEsol": -4.7, "RPBE": -3.5, "spread": 3.1}, "400 °C": {"r²SCAN": 2.3, "PBEsol": 3.4, "RPBE": 4.0, "spread": 1.7}}, "in_r²SCAN": {"with_no_vacancy": {"distance_from_the_site_Å": 0.3, "neighbours": {"N": {"count": 4, "shortest_Å": 1.79, "mean_Å": 1.85}, "Ti": {"count": 6, "shortest_Å": 2.58, "mean_Å": 2.85}}, "charge_e": 2.49, "volume_Å³": 3.4, "moment_μB": 0.0}, "at_the_start": {"neighbours": {"N": {"count": 4, "shortest_Å": 1.78, "mean_Å": 1.85}, "Ti": {"count": 6, "shortest_Å": 2.58, "mean_Å": 2.97}}, "charge_e": 2.49, "volume_Å³": 3.6, "moment_μB": 0.0, "atoms_near": "N -0.14 0.89 -1.53; N -1.33 0.82 0.97; N -0.06 -1.86 -0.04; N 1.67 0.43 0.84; Ti 1.52 -1.49 1.46; Ti -1.11 2.46 -0.65; Ti -1.67 -2.23 -1.09; N -0.07 -1.54 2.59; Si 2.95 0.81 -0.33; Ti -1.68 -0.44 2.55; Ti -1.81 0.32 -2.59; N 0.51 3.10 0.59; Ti -0.64 2.34 2.12; N -1.04 -1.57 -2.91; N -2.81 1.62 -1.32; Ti 0.66 1.51 -3.12; Ti -3.32 1.20 0.61; Ti 2.15 2.39 1.61"}, "at_the_top": {"neighbours": {"N": {"count": 3, "shortest_Å": 1.74, "mean_Å": 1.82}, "Si": {"count": 1, "shortest_Å": 2.59, "mean_Å": 2.59}, "Ti": {"count": 5, "shortest_Å": 2.56, "mean_Å": 3.02}}, "charge_e": 2.4, "volume_Å³": 4.8, "moment_μB": 0.0}, "moving_most_across_the_top": "the guest", "at_the_end": {"neighbours": {"N": {"count": 4, "shortest_Å": 1.89, "mean_Å": 1.98}, "Si": {"count": 1, "shortest_Å": 2.49, "mean_Å": 2.49}, "Ti": {"count": 8, "mean_Å": 2.98}}, "charge_e": 2.45, "volume_Å³": 3.8, "moment_μB": 0.0, "cell's_moment_μB": 0.1}, "jump_Å": 1.83, "neighbours_left_behind": 5, "other_atoms_that_moved_over_1_Å": [], "band": [[0.0, 0.0], [0.3, 0.71], [0.9, 1.39], [1.3, 1.35], [1.8, 1.03], [2.0, 0.62], [2.0, 0.45], [1.9, 0.3], [1.9, 0.22], [1.8, 0.12]], "moved_with_spin": false, "rise_in_the_cell's_pressure_from_start_to_top_GPa": 0.42, "estimated_change_at_a_relaxed_volume_eV": {"barrier": -0.01}}}, {"hop": 3, "cell": 2, "between_sites_of": "Ti", "barrier_eV": {"r²SCAN": 0.24, "PBEsol": 0.28, "RPBE": 0.19}, "end_over_start_eV": {"r²SCAN": -0.69, "PBEsol": -0.69, "RPBE": -0.71}, "substitution_energy_eV": {"r²SCAN": 1.45, "PBEsol": 1.55, "RPBE": 1.42}, "binding_to_the_vacancy_eV": {"r²SCAN": 0.0, "PBEsol": 0.01, "RPBE": -0.01}, "activation_over_the_host's_own_atom_eV": {"r²SCAN": -0.62, "PBEsol": -0.62, "RPBE": -0.62}, "barrier_of_the_host's_own_atom_eV": {"r²SCAN": 0.87, "PBEsol": 0.89, "RPBE": 0.82}, "vacancy's_formation_energy_with_no_guest_eV": {"r²SCAN": 3.94, "PBEsol": 4.28, "RPBE": 3.41}, "log10_of_the_hop's_rate_per_s": {"100 °C": {"r²SCAN": 9.6, "PBEsol": 9.2, "RPBE": 10.4, "spread": 1.2}, "400 °C": {"r²SCAN": 11.3, "PBEsol": 11.1, "RPBE": 11.8, "spread": 0.7}}, "in_r²SCAN": {"with_no_vacancy": {"distance_from_the_site_Å": 0.1, "neighbours": {"N": {"count": 5, "shortest_Å": 1.9, "mean_Å": 2.02}, "Ti": {"count": 7, "shortest_Å": 2.73, "mean_Å": 2.94}}, "charge_e": 2.5, "volume_Å³": 3.8, "moment_μB": 0.0}, "at_the_start": {"neighbours": {"N": {"count": 4, "shortest_Å": 1.86, "mean_Å": 1.95}, "Ti": {"count": 6, "shortest_Å": 2.82, "mean_Å": 2.95}}, "charge_e": 2.5, "volume_Å³": 4.0, "moment_μB": 0.0, "cell's_moment_μB": 0.7, "atoms_near": "N 0.74 -0.66 1.58; N -1.74 -0.55 -0.59; N 0.87 -0.58 -1.64; N -0.77 1.42 1.30; N 1.86 1.51 0.21; Ti 0.40 2.76 0.44; Ti 2.43 0.01 1.45; Ti -0.71 -1.02 -2.63; Ti -0.56 0.15 2.90; N 0.01 2.66 -1.43; Ti 2.60 0.68 -1.40; Ti -2.73 1.05 1.19; Ti -2.18 -2.40 -0.47; N 3.23 -0.84 -0.20; N -0.70 -3.39 0.30; Ti -2.99 0.51 -1.73"}, "at_the_top": {"neighbours": {"N": {"count": 3, "shortest_Å": 1.8, "mean_Å": 1.85}, "Ti": {"count": 5, "shortest_Å": 2.89, "mean_Å": 3.02}}, "charge_e": 2.47, "volume_Å³": 4.5, "moment_μB": 0.0, "atoms_near": "N 0.76 -0.12 1.63; N -1.81 -0.01 -0.44; N 0.83 -0.48 -1.61; N -0.76 2.02 1.43; N 1.93 2.10 0.19; N -0.69 -2.75 0.34; Ti -0.76 -0.57 -2.73; Ti 2.44 0.61 1.47; Ti -2.26 -1.88 -0.45; Ti -0.56 0.72 2.95; Ti 2.69 1.20 -1.36; N 3.24 -0.30 -0.15; Ti 0.39 3.23 0.43; Ti -2.66 1.58 1.18; N 0.02 3.19 -1.43; Ti 0.21 -3.23 -1.47; Ti 2.55 -1.48 -2.00; Ti -2.98 1.03 -1.69"}, "moving_most_across_the_top": "the guest", "at_the_end": {"neighbours": {"N": {"count": 4, "shortest_Å": 1.86, "mean_Å": 1.95}, "Ti": {"count": 4, "shortest_Å": 2.91, "mean_Å": 2.97}}, "charge_e": 2.5, "volume_Å³": 3.9, "moment_μB": 0.0, "cell's_moment_μB": 0.4}, "jump_Å": 2.48, "neighbours_left_behind": 7, "other_atoms_that_moved_over_1_Å": ["N 1.1"], "band": [[0.0, 0.0], [0.2, 0.08], [0.5, 0.19], [-0.14], [1.3, -0.35], [1.4, -0.39], [1.7, -0.11], [2.1, -0.27], [2.5, -0.63]], "moved_with_spin": false, "rise_in_the_cell's_pressure_from_start_to_top_GPa": 0.22, "estimated_change_at_a_relaxed_volume_eV": {"barrier": 0.0}}}, {"hop": 4, "cell": 3, "between_sites_of": "Ti", "no_binding": "The guest's places with and without the vacancy are 1.3 Å apart, so the difference between two sites might count as binding.", "doubts": ["At the start, the guest lies over 1 Å from its place in the hop of the host's own atom.", "Some of these results are doubtful; see the notes after them."], "barrier_eV": {"r²SCAN": 0.3, "PBEsol": 0.36, "RPBE": 0.27}, "end_over_start_eV": {"r²SCAN": -1.5, "PBEsol": -1.54, "RPBE": -1.46}, "substitution_energy_eV": {"PBEsol": 1.65, "RPBE": 1.65}, "barrier_of_the_host's_own_atom_eV": {"r²SCAN": 0.74, "PBEsol": 0.69, "RPBE": 0.67}, "vacancy's_formation_energy_with_no_guest_eV": {"r²SCAN": 3.92, "PBEsol": 4.15, "RPBE": 3.42}, "log10_of_the_hop's_rate_per_s": {"100 °C": {"r²SCAN": 8.8, "PBEsol": 8.1, "RPBE": 9.3, "spread": 1.2}, "400 °C": {"r²SCAN": 10.9, "PBEsol": 10.5, "RPBE": 11.2, "spread": 0.7}}, "host_settled_by_eV": {"r²SCAN": 0.02}, "in_r²SCAN": {"with_no_vacancy": {"distance_from_the_site_Å": 0.3, "neighbours": {"N": {"count": 3, "shortest_Å": 1.93, "mean_Å": 2.0}, "Si": {"count": 1, "shortest_Å": 2.66, "mean_Å": 2.66}, "Ti": {"count": 6, "shortest_Å": 2.84, "mean_Å": 3.06}}, "charge_e": 2.23, "volume_Å³": 6.1, "moment_μB": 0.0}, "at_the_start": {"neighbours": {"N": {"count": 3, "shortest_Å": 1.83, "mean_Å": 1.95}, "Si": {"count": 1, "shortest_Å": 2.67, "mean_Å": 2.67}, "Ti": {"count": 2, "shortest_Å": 2.79, "mean_Å": 2.99}}, "charge_e": 2.38, "volume_Å³": 5.0, "moment_μB": 0.0, "atoms_near": "N 0.95 -1.56 -0.09; N -1.51 -0.53 -1.16; N -0.14 0.72 1.92; Si -0.22 2.12 -1.60; N 1.86 1.94 0.60; Ti -0.05 2.52 1.19; Si -2.42 -1.42 -0.05; N -2.36 -0.91 1.58; Ti -2.05 0.83 2.29; Si 0.78 -3.06 -0.90; N -2.21 2.43 1.02; Ti 2.96 -1.78 0.17; N 3.27 -0.22 -1.27; Ti -0.96 -1.68 -2.96"}, "at_the_top": {"neighbours": {"N": {"count": 3, "shortest_Å": 1.79, "mean_Å": 1.84}, "Si": {"count": 1, "shortest_Å": 2.71, "mean_Å": 2.71}, "Ti": {"count": 2, "shortest_Å": 2.8, "mean_Å": 2.89}}, "charge_e": 2.44, "volume_Å³": 5.0, "moment_μB": 0.0, "atoms_near": "N 1.02 -1.21 -0.83; N 0.04 1.21 1.38; N -1.77 -0.48 0.52; Si -2.32 -0.96 -1.01; N -1.53 -0.15 -2.26; Ti -1.98 1.29 1.50; Ti 0.02 2.95 0.41; N 1.93 2.36 -0.18; Si 0.85 -2.65 -1.74; N -0.35 -1.68 2.79; Si -0.23 2.41 -2.27; Ti 3.04 -1.35 -0.67; Ti -2.21 -1.90 2.00; N -2.14 2.84 0.19"}, "moving_most_across_the_top": "the guest", "at_the_end": {"neighbours": {"N": {"count": 4, "shortest_Å": 1.86, "mean_Å": 1.89}, "Ti": {"count": 2, "shortest_Å": 2.87, "mean_Å": 2.89}}, "charge_e": 2.5, "volume_Å³": 4.3, "moment_μB": 0.0}, "jump_Å": 2.13, "neighbours_left_behind": 3, "other_atoms_that_moved_over_1_Å": ["Si 1.1"], "band": [[0.0, 0.0], [0.1, 0.05], [0.4, 0.18], [1.0, 0.27], [1.3, 0.14], [1.8, -0.55], [1.9, -0.73], [2.1, -0.92], [2.1, -1.31], [2.1, -1.57], [2.1, -1.61]], "moved_with_spin": false, "rise_in_the_cell's_pressure_from_start_to_top_GPa": 0.49, "estimated_change_at_a_relaxed_volume_eV": {"barrier": -0.01}}, "notes_on_the_results": {"doubts": ["For the host's own atom: The motion across the top is chiefly that of other atoms, so the barrier of the hopping atom's own step may differ."]}}], "run_times": ["r²SCAN relaxations and elastic bands in our DFT code, for a hop into a vacancy, 8 runs (119 atoms): 25 to 64 s each on one H200.", "searches for lower electronic states, and single points in r²SCAN, PBEsol and RPBE, in our DFT code, 15 runs (119 to 120 atoms): 32 to 142 s each on one H200.", "a search for paths on the learned potential PET-MAD-S 1.6, 4 runs (119 atoms): 658 to 923 s each on 4 vCPUs (AMD EPYC).", "r²SCAN relaxations in our DFT code, of a guest on the host's site, 4 runs (120 atoms): 125 to 397 s each on 8 vCPUs (AMD EPYC, Intel Xeon).", "r²SCAN relaxation of an element's crystal in our DFT code, 2 runs (1 to 2 atoms): 6 to 12 s each on 8 vCPUs (AMD EPYC).", "PBEsol relaxation of an element's crystal in our DFT code, 2 runs (1 to 2 atoms): 5 to 8 s each on 8 vCPUs (AMD EPYC).", "RPBE relaxation of an element's crystal in our DFT code, 2 runs (1 to 2 atoms): 6 to 8 s each on 8 vCPUs (AMD EPYC).", "searches for lower electronic states, and single points in r²SCAN, PBEsol and RPBE, in our DFT code (120 atoms): 41 s on one H100."]}